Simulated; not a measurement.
{"formula": "TiV3O8", "space_group": "Cm", "property": "relaxed structure and formation energy", "method": {"name": "r²SCAN", "program": "dft", "known_error": "On oxides and halides in our tests, it missed measured formation enthalpies by 0.07 eV per atom and volumes by 1% on average. Its competing phases and elements may have used any of our builds. Put on one zero, their energies agreed within 0.13 meV per atom in nine of ten, but about one magnetic run in fifty ended in another state."}, "notes": ["A learned potential took the relaxation's first steps, and DFT finished it. No distortion of lower symmetry was looked for, except any that an order of spins or orbitals brings, so the crystal may be unstable against one.", "The hull is built from a list of measured and predicted phases of these elements, in the same method. Most of those were relaxed by a learned potential and then loosely by DFT, which in a few left the potential's cell as it was.", "In our tests the cohesive energies of 22 transition metals missed by 0.4 eV per atom on average, and a compound carries its elements' errors in proportion.", "The states at the Fermi level are averaged over about 0.1 eV.", "A label such as V1 counts that element's sites, in the structure's order.", "The formation energy is relative to ω-Ti (lower in r²SCAN than its usual form), bcc V and O₂ molecules.", "Our list of phases has no other structure of this formula, so none was compared.", "The relaxed crystal is itself among the listed phases, one from the Materials Project.", "Without a U, r²SCAN can turn an insulating oxide or halide with moments into a metal.", "r²SCAN can give a metal moments that are too large, or that the real one lacks, and can choose the wrong order."], "values": {"formation_energy_eV_per_atom": -2.792, "energy_above_hull_meV_per_atom": 19, "cohesive_energy_eV_per_atom": 6.24, "band_gap_eV": 0.0, "states_at_fermi_level_per_eV_per_atom": 0.12, "unenhanced_sommerfeld_coefficient_mJ_per_K2_per_mol_of_atoms": 0.29, "density_g_per_cm3": 3.99, "volume_Å3_per_atom": 11.41, "magnetic_order": "ferromagnetic", "kind_of_order_is_decided_in_this_method": true, "net_moment_μB_per_formula_unit": 3.0, "dimensions_of_bonding": 3, "is_polar": true, "nearest_neighbours_Å": {"V–O": 1.66, "Ti–O": 1.77}, "neighbours": {"Ti": "6 O at 1.77 to 2.29 Å [TiO₆ octahedron, uneven bonds, angles 76 to 103°]", "V1 and V2": "6 O at 1.78 to 2.08 Å [VO₆ octahedron, uneven bonds, angles 77 to 103°]", "V3": "6 O (1 at 1.66, 4 at 1.93 to 1.96 and 1 at 2.34 Å) [VO₆ octahedron, uneven bonds, angles 76 to 105°]", "O1": "1 Ti at 1.77 Å and 1 V at 1.80 Å (Ti–O–V 170°)", "O2": "2 V at 1.83 and 2.08 Å and 1 Ti at 1.88 Å", "O3 and O6": "3 V at 1.78 to 2.06 Å", "O4": "2 V at 1.66 and 1.92 Å (170° apart)", "O5": "2 Ti at 1.93 Å and 2 V at 2.06 and 2.34 Å", "O7": "2 V at 1.88 Å and 1 Ti at 2.06 Å", "O8": "3 V (2 at 1.93 and 1 at 2.07 Å) and 1 Ti at 2.29 Å"}, "shortest_distances_of_other_pairs_Å": {"V–V": 2.99, "Ti–V": 3.05, "Ti–Ti": 3.7}, "lowest_mixture_of_other_formulas": [{"formula": "VO2", "space_group": "C2/m", "share_of_atoms": 0.75, "formation_energy_eV_per_atom": -2.638, "structure_is_from": "our own calculations"}, {"formula": "TiO2", "space_group": "I4_1/amd", "share_of_atoms": 0.25, "formation_energy_eV_per_atom": -3.326, "structure_is_from": "the Materials Project"}], "energy_above_that_mixture_meV_per_atom": 19}, "structure": {"cell": {"a": 12.007, "b": 3.697, "c": 6.444, "beta": 106.81}, "sites": [["Ti", "2a", 0, 0, 0], ["V", "2a", 0.0946, 0, 0.5764], ["V", "2a", 0.2953, 0, 0.9794], ["V", "2a", 0.392, 0, 0.5575], ["O", "2a", 0.0602, 0, 0.2848], ["O", "2a", 0.1365, 0, 0.9138], ["O", "2a", 0.2493, 0, 0.6464], ["O", "2a", 0.3339, 0, 0.2908], ["O", "2a", 0.4584, 0, 0.9361], ["O", "2a", 0.5581, 0, 0.5778], ["O", "2a", 0.8262, 0, 0.9839], ["O", "2a", 0.9328, 0, 0.6296]], "relaxed_in": "r²SCAN", "before_relaxation": {"source": "a calculated one from the Alexandria database", "space_group": "Cc", "cell": {"a": 15.121, "b": 3.792, "c": 12.298, "beta": 124.38}, "sites": [["Ti", "4a", 0, 0.2437, 0], ["V", "4a", 0.0108, 0.2958, 0.3044], ["V", "4a", 0.2094, 0.2461, 0.3017], ["V", "4a", 0.2204, 0.2525, 0.6128], ["O", "4a", 0.0064, 0.2455, 0.8296], ["O", "4a", 0.0318, 0.2552, 0.4847], ["O", "4a", 0.0405, 0.2445, 0.1746], ["O", "4a", 0.1713, 0.2535, 0.4187], ["O", "4a", 0.1835, 0.2468, 0.1173], ["O", "4a", 0.2124, 0.253, 0.7642], ["O", "4a", 0.3549, 0.2504, 0.6797], ["O", "4a", 0.3601, 0.25, 0.4145]]}}, "notes_on_the_results": {"notes": ["The crystal's relaxation began in space group Cc with 24 atoms in the primitive cell, and ended within 0.03 Å of the higher symmetry of space group Cm.", "Through its 6 O, Ti shares edges with 5 V, and corners with 2 Ti (Ti–O–Ti 147°) and 2 V. Through its 6 O, V1 shares edges with 1 Ti and 3 V, and corners with 1 Ti and 3 V (V–O–V 150 to 153°). Through its 6 O, V2 shares edges with 2 Ti and 2 V, and corners with 1 Ti and 3 V (V–O–V 158 to 170°). Through its 6 O, V3 shares edges with 2 Ti and 3 V, and corners with 4 V (V–O–V 146 to 170°).", "The TiO₂ in the mixture lies 14 meV per atom below its usual form, which is in space group P4_2/mnm (COD 9001681)."]}, "run_times": {"relaxation_and_ground_state": ["The learned potential PET-OMat, first guess at the structure, which DFT may not use (24 atoms): 11 s on 4 vCPUs (Intel Xeon).", "r²SCAN single point (24 atoms, 36 k-points, spin-polarised): 25 s on 4 vCPUs (AMD EPYC).", "r²SCAN single point, 21 runs: from 9 s (24 atoms, 108 k-points, spin-polarised, light settings) to 79 s (48 atoms, 72 k-points, spin-polarised, light settings) on 16 vCPUs, summing to 11 min.", "r²SCAN relaxation, 9 runs: from 30 s (24 atoms, 144 k-points, spin-polarised, 5 steps) to 4.5 min (48 atoms, 75 k-points, spin-polarised, 20 steps) on 16 vCPUs, summing to 21 min.", "r²SCAN single point, 2 runs (48 atoms, 72 k-points, spin-polarised, light settings): 3.1 to 4.4 min each on 16 vCPUs.", "r²SCAN single point with band energies, 2 runs (12 atoms, 756 k-points, spin-polarised): 16 s (bands at 39 k-points) and 52 s (bands at 424 k-points) on 16 vCPUs.", "Together these used 11 vCPU-hours."]}}